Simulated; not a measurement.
{"material": "amorphous Al₂O₃", "defect": "interstitial Pt", "method": "These results are calculated by density functional theory, in the hybrid HSE06 unless a key names another functional. The film is modelled by 6 periodic cells, with no surface, which were chosen from 8 for a low energy and a wide gap. First the learned potential PET-MAD-S 1.6 quenched them from the melt at about 60 K/ps, with springs to keep hot anions from pairing. r²SCAN then aged each by keeping whichever of over 100 local disturbances lowered it, and r²SCAN+rVV10 relaxed it to zero stress. Plain r²SCAN then relaxed its atoms once more. Each site is a random hollow of a cell. The film only relaxes about the defect, and isn't melted or annealed with it, so an impurity that was there during growth may be bonded otherwise. The search can move the defect by a bond or more, and to another place at each charge. Our plane-wave PAW DFT code relaxed each charge at fixed volume and spin, first in r²SCAN (500 eV) from distorted starts and from the neighbouring charges' structures, and then in HSE06 (450 eV) from the best of those, at the k-point (¼, ¼, ¼), with Γ too for the band edges. Spin–orbit coupling and zero-point motion are left out. Charged cells have Kumagai and Oba's correction, and vertical levels that of Gake et al., both in our own code, with the film's dielectric constants from perturbation theory in r²SCAN, at Γ in one to three of its cells.", "known_error": "In our tests, mostly on vacancies, H and main-group guests in oxides and nitrides, a site's thermodynamic level in HSE06 moved by 0.05 eV in VASP at the same structures (root mean square), by 0.2 in a cell four times as large, and by 0.2 with 60% more starts, which moved a mean of six sites by 0.1. Most hardly moved, and a few by 1 eV or more. Those starts moved HSE06's vertical levels by 0.4 eV, and formation energies in both HSE06 and r²SCAN by 0.2, apart from two sites in Si₃N₄. Where we compared them, HSE06's gaps of such cells lay from about 1.5 eV under measured ones (SiO₂ and AlN) to about 1 over (Nb₂O₅), so whether a level near an edge is in a real film's gap isn't settled.", "check_against_measurements": "In HSE06, eleven vertical levels in amorphous oxides were 0.9 eV from measured absorption, photoemission and detrapping energies (root mean square), which misses our bar of 0.6, though an absorption also has the attraction that these leave out. The error in a change was 1.2 eV, against 2.1 for predicting none. HSE06's thermodynamic levels in two silicate glasses failed against redox potentials in melts: under 80% of pairs were in order, and changes were worse than predicting none. A melt compensates each charge and these cells don't, and the errors follow the defect's charge, by about 1 eV for each unit.", "definitions": "A level is the Fermi level at which two relaxed charges are equal in energy, whatever barrier lies between them. A vertical level keeps the atoms of its first charge, and has no attraction between electron and hole. Each method's edges are its own highest filled and lowest empty levels of the same cell with nothing added. They can be tail states, and they and the film's own traps can lie on the miscoordinated atoms that a fast quench leaves. U is the level at which a charge gains an electron less that at which it loses one. It is given only at sites where every carrier is on or beside the defect, and the spin on the Pt changes in both steps with no bond between anions made or broken, so its mean needn't be the difference of the mean levels. A carrier counts as spread if under about half of it lies in a sphere of 15 atoms' volume. So small a cell can't hold a shallow, hydrogen-like state. A state with no unpaired electron is spin-restricted. Each method has its own state of each charge, which is the lowest that it found, except that one with a spread carrier has to be 0.7 eV lower to count, and one with a carrier trapped elsewhere 0.5 eV. Charges that weren't tried can be lower, as the film itself can trap further carriers. A bond is any contact within 0.45 Å of the covalent radii's sum that no third atom bridges at over 80°. Formation energies have the Fermi level at the method's own valence edge, and exchange atoms with fcc Pt. They leave out what the glass itself gained, where undoing the defect shows a gain. If the Pt held all the change, its formal valence would be the charge. An atom's spin or share is that in its Voronoi cell.", "charges_tried": ["+3", "+2", "+1", "0", "−1"], "charges_left_out_as_too_large_for_the_cell": ["+4"], "site": "2 of 6", "place_angstrom": [3.87, 2.53, 8.23], "the_host_cells_atoms_by_number_of_bonds_in_r2scan": {"Al": {"4": 15, "5": 23, "6": 6}, "O": {"3": 53, "4": 13}}, "structure_before_relaxing_made_from_the_r2scan_host": {"lattice_angstrom": [[10.613, 0.201, -0.081], [0.205, 10.437, 0.081], [-0.082, 0.079, 10.507]], "positions_angstrom": {"Al1": [0.09, 1.56, 0.84], "Al2": [10.36, 4.73, 2.03], "Al3": [6.08, 9.12, 5.41], "Al4": [9.08, 7.19, 0.72], "Al5": [10.92, 10.19, 6.19], "Al6": [1.1, 4.56, 4.69], "Al7": [6.62, 8.23, 0.24], "Al8": [9.06, 8.56, 5.36], "Al9": [1.17, 6.33, 0.69], "Al10": [4.14, 3.89, 6.07], "Al11": [7.08, 5.2, 1.77], "Al12": [8.58, 2.74, 2.85], "Al13": [2.58, 0.48, 10.49], "Al14": [9.51, 4.34, 10.03], "Al15": [2.22, 7.5, 3.26], "Al16": [2.23, 0.08, 2.8], "Al17": [2.49, 2.92, 2.47], "Al18": [5.13, 1.25, 6.06], "Al19": [7.21, 7.86, 8.08], "Al20": [0.53, 5.56, 7.91], "Al21": [8.42, 10.6, 7.16], "Al22": [1.73, 3.21, 9.79], "Al23": [7.7, 0.56, 4.2], "Al24": [4.94, 3.39, 0.65], "Al25": [4.23, 6.46, 1.15], "Al26": [4.42, 6.78, 4.52], "Al27": [8.57, 10.39, 1.24], "Al28": [3.4, 0.84, 7.99], "Al29": [3.11, 9.39, 5.75], "Al30": [7.22, 7.48, 3.51], "Al31": [3.38, 5.25, 9.05], "Al32": [4.31, 8.61, 8.99], "Al33": [5.32, 0.55, 1.58], "Al34": [9.28, 2.84, 5.79], "Al35": [1.35, 7.0, 5.89], "Al36": [0.6, 8.96, 0.97], "Al37": [8.89, 1.88, 8.99], "Al38": [0.77, 8.59, 8.83], "Al39": [8.07, 4.79, 7.88], "Al40": [5.87, 0.5, 9.29], "Al41": [1.98, 2.05, 5.36], "Al42": [5.67, 2.74, 3.42], "Al43": [5.21, 6.2, 7.2], "Al44": [8.29, 5.3, 4.63], "O45": [8.32, 8.74, 7.01], "O46": [2.55, 9.13, 3.89], "O47": [5.61, 7.96, 4.1], "O48": [4.9, 7.86, 0.37], "O49": [7.68, 9.16, 4.2], "O50": [2.32, 1.61, 3.64], "O51": [1.3, 4.11, 2.92], "O52": [4.42, 4.56, 7.69], "O53": [2.65, 3.84, 5.13], "O54": [8.09, 3.51, 9.12], "O55": [4.93, 5.49, 5.53], "O56": [3.56, 0.18, 1.6], "O57": [6.92, 5.65, 3.52], "O58": [7.93, 7.68, 9.81], "O59": [6.89, 6.04, 7.9], "O60": [4.64, 10.19, 5.4], "O61": [0.76, 0.08, 1.77], "O62": [8.58, 7.0, 4.72], "O63": [9.1, 1.82, 7.19], "O64": [3.36, 1.94, 6.51], "O65": [9.35, 4.43, 3.54], "O66": [6.83, 9.94, 0.89], "O67": [7.57, 0.63, 8.7], "O68": [8.4, 4.39, 6.17], "O69": [5.33, 2.82, 5.15], "O70": [6.1, 9.01, 8.99], "O71": [10.71, 7.76, 10.08], "O72": [4.14, 6.87, 8.51], "O73": [3.13, 7.54, 5.64], "O74": [3.75, 6.57, 2.88], "O75": [10.49, 2.8, 9.6], "O76": [10.85, 8.54, 5.49], "O77": [1.85, 2.16, 0.93], "O78": [9.48, 8.92, 1.32], "O79": [8.15, 2.31, 4.53], "O80": [1.4, 6.33, 4.22], "O81": [1.78, 4.55, 8.55], "O82": [2.77, 6.14, 10.64], "O83": [0.5, 5.4, 6.19], "O84": [0.35, 2.83, 5.37], "O85": [1.73, 7.82, 1.67], "O86": [5.88, 7.9, 6.69], "O87": [1.59, 0.27, 5.76], "O88": [7.36, 7.29, 1.71], "O89": [10.36, 6.49, 1.81], "O90": [0.6, 4.6, 0.35], "O91": [8.48, 0.91, 2.59], "O92": [5.16, 1.19, 7.84], "O93": [9.6, 5.42, 8.55], "O94": [9.32, 0.88, 0.03], "O95": [9.36, 10.47, 5.44], "O96": [4.26, 3.12, 2.33], "O97": [1.21, 7.22, 7.77], "O98": [6.96, 3.41, 2.33], "O99": [9.81, 3.02, 1.61], "O100": [6.74, 0.37, 5.86], "O101": [2.28, 1.61, 9.1], "O102": [5.49, 5.13, 0.93], "O103": [5.94, 1.0, 3.18], "O104": [5.6, 1.76, 0.26], "O105": [8.56, 5.19, 0.74], "O106": [3.3, 9.5, 7.62], "O107": [3.5, 3.78, 10.14], "O108": [4.25, 10.33, 9.73], "O109": [1.6, 9.6, 10.1], "O110": [10.49, 9.99, 7.86], "Pt111": [3.87, 2.53, 8.23]}}, "gap_in_hse06_ev": 5.55, "gap_in_r2scan_ev": 4.45, "levels": [{"charges": "+3/+2", "above_valence_edge_in_hse06_ev": -0.05, "below_conduction_edge_in_hse06_ev": 5.6, "above_valence_edge_in_r2scan_ev": -0.77, "notes_on_hse06": ["Here it lies below the valence edge, so charge +3 is at best metastable."]}, {"charges": "+2/+1", "above_valence_edge_in_hse06_ev": 1.79, "below_conduction_edge_in_hse06_ev": 3.76, "above_valence_edge_in_r2scan_ev": 0.81}, {"charges": "+1/0", "above_valence_edge_in_hse06_ev": 2.18, "below_conduction_edge_in_hse06_ev": 3.37, "above_valence_edge_in_r2scan_ev": 1.32}, {"charges": "0/−1", "above_valence_edge_in_hse06_ev": 5.25, "below_conduction_edge_in_hse06_ev": 0.3, "above_valence_edge_in_r2scan_ev": 4.27}], "vertical_levels": [{"from_charge": "+3", "to_charge": "+2", "above_valence_edge_in_hse06_ev": 2.49, "below_conduction_edge_in_hse06_ev": 3.06}, {"from_charge": "+2", "to_charge": "+1", "above_valence_edge_in_hse06_ev": 4.3, "below_conduction_edge_in_hse06_ev": 1.25}, {"from_charge": "+1", "to_charge": "+2", "above_valence_edge_in_hse06_ev": -0.44, "below_conduction_edge_in_hse06_ev": 5.99, "notes_on_hse06": ["Here it lies within the valence band."]}, {"from_charge": "+1", "to_charge": "0", "above_valence_edge_in_hse06_ev": 3.7, "below_conduction_edge_in_hse06_ev": 1.86}, {"from_charge": "0", "to_charge": "+1", "above_valence_edge_in_hse06_ev": 0.85, "below_conduction_edge_in_hse06_ev": 4.7}, {"from_charge": "−1", "to_charge": "0", "above_valence_edge_in_hse06_ev": 2.98, "below_conduction_edge_in_hse06_ev": 2.57}], "u_by_charge_in_hse06_ev": {"+2": 1.84, "+1": 0.39, "0": 3.07}, "states_in_hse06": [{"charge": "+3", "unpaired_electrons": 1, "carriers": "on or beside the defect", "formation_energy_in_r2scan_ev": 1.17, "correction_included_in_hse06_ev": 3.04, "bonds_of_the_added_Pt": "O at 1.95, O at 1.96, O at 2.03, O at 2.04, O at 2.29, O at 2.47 Å", "atoms_with_most_spin": [{"atom": "Pt111", "spin": 0.63}, {"atom": "O92", "spin": 0.2, "from_the_added_atom_angstrom": 2.3, "bonds": "Al at 1.82, Al at 1.82, Al at 1.89, Pt at 2.29 Å"}, {"atom": "O81", "spin": 0.1, "from_the_added_atom_angstrom": 2.5, "bonds": "Al at 1.81, Al at 1.81, Al at 1.83, Pt at 2.47 Å"}], "other_minima": [{"uncorrected_energy_over_this_in_hse06_ev": 0.1, "unpaired_electrons": 1}, {"uncorrected_energy_over_this_in_hse06_ev": 1.17, "unpaired_electrons": 3, "carriers": "some trapped elsewhere in the film"}], "unpaired_electrons_tried_in_either_method": [1, 3], "starts": {"HSE06": 3, "r²SCAN": 27}, "largest_force_ev_per_angstrom": 0.031, "relaxed_positions_of_atoms_that_moved_over_0.15_angstrom": {"Al10": [4.31, 4.09, 5.69], "Al22": [1.43, 3.3, 9.9], "Al24": [5.24, 3.43, 0.75], "Al26": [4.41, 6.95, 4.5], "Al28": [3.32, 0.5, 7.99], "Al31": [3.36, 5.48, 9.29], "O52": [4.74, 4.38, 7.38], "O55": [5.02, 5.65, 5.43], "O64": [3.28, 1.83, 6.62], "O81": [1.91, 4.57, 8.68], "O82": [2.77, 6.12, 10.81], "O83": [0.64, 5.33, 6.28], "O98": [6.89, 3.4, 2.19], "O102": [5.5, 5.23, 1.05], "O106": [3.23, 9.28, 7.64], "O107": [4.05, 3.96, 9.92], "Pt111": [3.73, 2.96, 8.26]}}, {"charge": "+2", "unpaired_electrons": 0, "carriers": "on or beside the defect", "lowest_of_the_charges_tried_at_fermi_levels": "below 1.79 eV", "formation_energy_in_r2scan_ev": 0.4, "correction_included_in_hse06_ev": 1.59, "bonds_of_the_added_Pt": "O at 2.00, O at 2.07, O at 2.08, O at 2.14 Å", "other_minima": [{"uncorrected_energy_over_this_in_hse06_ev": 0.89, "unpaired_electrons": 0}, {"uncorrected_energy_over_this_in_hse06_ev": 1.09, "unpaired_electrons": 2}], "unpaired_electrons_tried_in_either_method": [0, 2], "starts": {"HSE06": 3, "r²SCAN": 24}, "largest_force_ev_per_angstrom": 0.024, "relaxed_positions_of_atoms_that_moved_over_0.15_angstrom": {"Al20": [0.68, 5.56, 7.95], "Al31": [3.47, 5.24, 9.19], "Al37": [9.05, 1.91, 8.91], "Al39": [8.27, 4.9, 7.76], "Al40": [5.76, 0.4, 9.45], "Al43": [5.4, 6.16, 7.21], "O52": [4.92, 4.26, 7.76], "O54": [8.08, 3.56, 8.94], "O59": [7.07, 6.11, 7.85], "O67": [7.4, 0.99, 8.63], "O72": [4.24, 6.71, 8.48], "O81": [1.96, 4.54, 8.53], "Pt111": [6.31, 2.71, 8.26]}}, {"charge": "+1", "unpaired_electrons": 1, "carriers": "on or beside the defect", "lowest_of_the_charges_tried_at_fermi_levels": "above 1.79 eV and below 2.18 eV", "formation_energy_in_r2scan_ev": 1.21, "correction_included_in_hse06_ev": 0.58, "bonds_of_the_added_Pt": "O at 2.03, O at 2.11, Al at 2.50, Al at 2.91 Å", "atoms_with_most_spin": [{"atom": "Pt111", "spin": 0.74}], "unpaired_electrons_tried_in_either_method": [1, 3], "starts": {"HSE06": 1, "r²SCAN": 18}, "largest_force_ev_per_angstrom": 0.04, "relaxed_positions_of_atoms_that_moved_over_0.15_angstrom": {"Pt111": [6.05, 3.57, 8.51]}}, {"charge": "0", "unpaired_electrons": 0, "carriers": "on or beside the defect", "lowest_of_the_charges_tried_at_fermi_levels": "above 2.18 eV and below 5.25 eV", "formation_energy_in_r2scan_ev": 2.53, "bonds_of_the_added_Pt": "O at 2.05, O at 2.07, Al at 2.36, Al at 2.74 Å", "unpaired_electrons_tried_in_either_method": [0, 2], "starts": {"HSE06": 1, "r²SCAN": 16}, "largest_force_ev_per_angstrom": 0.026, "relaxed_positions_of_atoms_that_moved_over_0.15_angstrom": {"O54": [8.11, 3.36, 9.24], "O59": [7.05, 6.25, 7.7], "O86": [5.79, 8.02, 6.73], "Pt111": [6.14, 3.65, 8.63]}}, {"charge": "−1", "unpaired_electrons": 1, "carriers": "on or beside the defect", "lowest_of_the_charges_tried_at_fermi_levels": "above 5.25 eV", "formation_energy_in_r2scan_ev": 6.8, "correction_included_in_hse06_ev": -0.14, "bonds_of_the_added_Pt": "O at 2.25, Al at 2.41, Al at 2.57, Al at 2.77 Å", "atoms_with_most_spin": [{"atom": "Pt111", "spin": 0.58}, {"atom": "O52", "spin": 0.14, "from_the_added_atom_angstrom": 2.3, "bonds": "Al at 1.81, Al at 1.82, Al at 1.90, Pt at 2.25 Å"}], "unpaired_electrons_tried_in_either_method": [1], "starts": {"HSE06": 1, "r²SCAN": 17}, "largest_force_ev_per_angstrom": 0.026, "relaxed_positions_of_atoms_that_moved_over_0.15_angstrom": {"Al31": [3.25, 5.33, 9.06], "Al39": [7.83, 4.64, 7.87], "Al42": [5.63, 2.68, 3.27], "O52": [4.18, 4.73, 7.63], "O54": [8.13, 3.44, 9.3], "O69": [5.19, 2.76, 4.93], "O92": [5.1, 0.88, 7.79], "Pt111": [5.86, 3.25, 7.89]}}]}